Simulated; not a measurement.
{"formula": "Ca3F7", "space_group": "C2/m", "property": "band gap", "method": {"name": "HSE06, without phonons or spin–orbit coupling", "program": "dft", "known_error": "We have no test on such magnets, and in our tests on 44 magnetic insulators of 3d metals HSE06 missed the measured gap by 0.7 eV on average."}, "notes": ["The least direct gap is taken within one spin.", "HSE06's band edges were sought on its k-mesh, at points where the ground state's bands lie at or near their edges, and where its own levels pointed to a narrower gap. So a place that symmetry doesn't fix is usually taken from those bands, and is only rough.", "Coordinates of k are in the reciprocal axes of the conventional cell.", "The remaining notes are on the crystal's structure and ground state.", "r²SCAN can choose the wrong magnetic order, or give one to a crystal that really has none."], "caution": "The crystal's structure or ground state is in some doubt; see the notes after the results.", "values": {"band_gap_eV": 3.15, "gap_type": "indirect", "valence_top_at": "near k = (1, 0.33, 0)", "conduction_bottom_at": "near k = (0.35, 0, 0.1)", "least_direct_gap_eV": 3.21, "least_direct_gap_at": "near k = (0.28, 0.53, 0)", "sizes_of_the_largest_moments_within_atomic_spheres_μB": {"F": 0.68}}, "structure": {"cell": {"a": 6.686, "b": 3.834, "c": 9.963, "beta": 94.35}, "sites": [["Ca", "2a", 0, 0, 0], ["Ca", "4i", 0.3668, 0, 0.3184], ["F", "2c", 0, 0, 0.5], ["F", "4i", 0.0279, 0, 0.234], ["F", "4i", 0.2883, 0, 0.6073], ["F", "4i", 0.3423, 0, 0.081]], "relaxed_in": "r²SCAN", "starting_structure": "a calculated one from the Alexandria database"}, "ground_state": {"method": "r²SCAN", "program": "dft", "energy_above_hull_meV_per_atom": 70, "band_gap_eV": 1.65, "magnetic_order": "ferromagnetic", "kind_of_order_is_decided_in_this_method": false}, "notes_on_the_results": {"notes": ["Both edges belong to the minority spin.", "The remaining notes are on the crystal's structure and ground state.", "The magnetic order is undecided, since the lowest states are too close to rank with confidence."]}, "run_times": {"this_property": ["HSE06 single point with band energies (10 atoms, 72 k-points, bands at 9 k-points, spin-polarised): 28 s on 16 vCPUs (AMD EPYC)."]}}